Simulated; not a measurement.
{"formula": "NiPtO4", "space_group": "Cmmm", "property": "plasma frequency and Fermi velocity", "method": {"name": "r²SCAN+U (U = 2.4 eV on Ni)", "program": "The DFT code and BoltzTraP2 26.3.1", "known_error": "In our tests on 28 metals, its plasma frequencies missed the measured ones by 13% in the median and were mostly too high, most of all in the magnets Fe and FeSn, at 1.7 and 2.6 times the measured."}, "notes": ["BoltzTraP2 interpolated the bands from 4972 irreducible k-points. The sums over the Fermi surface are at 300 K, without spin–orbit coupling. The plasma frequency is Drude's, unscreened. All electrons are taken to have one mean free path λ, which isn't calculated. Correlations that make electrons heavier are left out.", "These figures depend on the U, and this method can leave a real Mott insulator metallic.", "These are the figures of the magnetic order that is given, and can change much with that order.", "The remaining notes are on the crystal's structure and ground state.", "The magnetic orders were compared without spin–orbit coupling, which is strong on Pt, and can change which is lowest.", "r²SCAN+U can choose the wrong magnetic order, or give one to a crystal that really has none."], "caution": "Some of these results are doubtful; see the notes after them.", "values": {"plasma_frequency_eV": 0.78, "rms_fermi_velocity_1e5_m_per_s": 2.59, "resistivity_times_mean_free_path_1e-16_ohm_m2": 229, "lowest_plasma_frequency_eV": 0.35, "highest_plasma_frequency_eV": 0.99, "resistivity_times_mean_free_path_along_best_axis_1e-16_ohm_m2": 147, "resistivity_times_mean_free_path_along_worst_axis_1e-16_ohm_m2": 940}, "structure": {"cell": {"a": 6.256, "b": 6.513, "c": 3.072}, "sites": [["Ni", "2a", 0, 0, 0], ["Pt", "2c", 0.5, 0, 0.5], ["O", "4h", 0.1961, 0, 0.5], ["O", "4i", 0, 0.3091, 0]], "relaxed_in": "r²SCAN+U (U = 2.4 eV on Ni)", "starting_structure": "a calculated one from the Open Quantum Materials Database"}, "ground_state": {"method": "r²SCAN+U", "program": "dft", "energy_above_hull_meV_per_atom": 40, "magnetic_order": "antiferromagnetic"}, "notes_on_the_results": {"notes": ["The plasma frequency is 0.99 eV along c, 0.85 along a and 0.35 along b, with a root mean square of 0.78. On their own k-mesh, these sums have 0.036 states per eV and atom at the Fermi level.", "The resistivity times λ is 147 × 10⁻¹⁶ Ω m² along c, 191 along a and 940 along b, with a harmonic mean of 229.", "In this method it has few carriers, whose number rests on a slight overlap of the bands, so these figures are only rough.", "The remaining notes are on the crystal's structure and ground state.", "The crystal comes out as a metal with its U, which suits insulators: a U favours moments, and an order of charges or orbitals that would open a gap can be missed."]}, "run_times": {"this_property": ["r²SCAN+U single point with band energies, 17 runs (12 atoms, 300 k-points, spin-polarised): from 15 s (bands at 108 k-points) to 49 s (bands at 711 k-points) on 16 vCPUs (AMD EPYC), summing to 7.6 min.", "BoltzTraP2, band interpolation and Boltzmann transport, 4 runs (12 atoms): from 3 s (8 bands, 108 irreducible k-points) to 18 s (10 bands, 1,864 irreducible k-points) on 4 vCPUs (AMD EPYC), summing to 32 s.", "BoltzTraP2, band interpolation and Boltzmann transport (12 atoms, 10 bands, 4,972 irreducible k-points): 95 s on 32 vCPUs (AMD EPYC).", "Together these used 2.9 vCPU-hours."]}}